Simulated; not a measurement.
{"formula": "SiO2", "space_group": "P3_221", "property": "point defect", "of": {"defect": "Bi on Si's site"}, "method": {"name": "HSE06 supercell at one k-point, with the atoms relaxed from where r²SCAN left them after a search in PBEsol, and corrected for its size, with r²SCAN's changes of energy in a larger supercell of 162 atoms", "program": "VASP 6.6.1, with our DFT code for the band gap and the permittivities, and pydefect 0.10.1 for the correction", "known_error": "This sort of defect wasn't checked systematically, but donors' levels deeper than 0.1 eV were 0.3 eV from measured ones on average, and anion vacancies' 0.5 eV; it binds localised holes less deeply than our study in r²SCAN, by up to 2 eV in the widest gaps; those tests had no larger supercell and no relaxation in the hybrid. This method failed a later check on impurities of many sorts, though it would have passed without the cases in Ge. It missed 11 of 52 measured levels, and we allowed at most a fifth. With each missed one put at a band edge, it was off by 17% of the gap on average, and a guess of mid-gap by 24%. That leaves out 54 more, which it hadn't settled or hadn't been run for. Of the 33 in hosts other than Ge it missed 2, and was off by 9%, against that guess's 24%."}, "notes": ["Charges from +1 to −1 were calculated, in a supercell of 72 atoms whose images lie 9.8 Å apart. There, at one mean-value k-point, away from Γ, VASP relaxed ten defect structures with PBEsol, and then, with r²SCAN, the best at each charge that the defect held. A relaxation stops, often at its first step in the second functional, once it is predicted to gain under 4 meV more in the first or 8 meV in the second, and that gain is counted. One that runs out of steps may have up to 50 meV left. The size correction (after Kumagai and Oba) uses a static permittivity of 4.4 to 4.6 by axis.", "Spin–orbit coupling is left out, and could move a level in the 6p shell of Bi by half an eV or more, though hardly one in its 6s shell.", "Only the nearest neighbours are listed, so longer bonds may be left out.", "The remaining notes are on the crystal's structure and ground state.", "The gap in r²SCAN is typically 20 to 30% too narrow, by our tests."], "caution": "Some of these results are doubtful; see the notes after them.", "structure": {"cell": {"a": 4.923, "c": 5.418}, "sites": [["Si", "3a", 0.4693, 0, "2/3"], ["O", "6c", 0.1448, 0.7315, 0.5483]], "relaxed_in": "r²SCAN", "starting_structure": "a measured one from the Crystallography Open Database"}, "values": {"host_band_gap_eV": 7.81, "stable_charges": [1, 0, -1], "transition_levels": [{"charges": "+1/0", "above_valence_band_eV": 1.93, "below_conduction_band_eV": 5.88}, {"charges": "0/-1", "above_valence_band_eV": 3.41, "below_conduction_band_eV": 4.4}], "capture_of_a_carrier": {"charge_before": 0, "captures": "electron", "zero_phonon_line_eV": 4.4, "relaxation_energy_eV": 1.1, "mean_phonon_energy_meV": 99, "huang_rhys_factor": null, "classical_barrier_to_nonradiative_capture_eV": 2.48, "emission_peak_if_radiative_eV": 3.3, "emission_width_at_300_K_eV": 0.79}}, "ground_state": {"method": "r²SCAN", "program": "our DFT code", "energy_above_hull_meV_per_atom": 0, "magnetic_order": "none"}, "notes_on_the_results": {"notes": ["VASP then relaxed the perfect cell and four of the defect's structures in HSE06, on the same lattice. The perfect cell's atoms moved by up to 0.02 Å, which gained 0.05 eV, and the defect's structures were given the same moves beforehand. The valence-band top is the perfect cell's highest level, moved by r²SCAN's step from its k-point to the true top. The gap of 7.81 eV is HSE06's by our DFT code on r²SCAN's structure, plus the 0.03 eV by which relaxing widened it at the cell's k-point.", "With r²SCAN, VASP also relaxed the states that are stable or nearly so in a larger supercell, of 162 atoms whose images lie 13.8 Å apart, and corrected them likewise. That changed their energies by −0.01 eV at +1, −0.14 eV at 0 and −0.14 eV at −1. HSE06 wasn't run in that cell, and its energies at those charges are given the same changes.", "As the Fermi level rises through the gap, the defect's charge goes from +1 to 0, then −1. (+1/0) lies 1.93 eV above the valence-band top and 5.88 eV below the conduction-band bottom. (0/−1) lies 3.41 eV above the valence-band top and 4.40 eV below the conduction-band bottom.", "Counting from the valence-band top, the study from r²SCAN's energies, in HSE06's gap of 7.78 eV on r²SCAN's structure, has (+1/0) unsettled at 1.47 eV; (0/−1) at 3.91 eV. That study's energy at a charge of 0 isn't plain r²SCAN's, whose self-interaction tends to spread a carrier. The trapped hole's energy is taken from its orbital, as calculated in the same structure without that carrier.", "At a charge of +1, it has 4 O at 1.97 Å, where Si had 4 O at 1.61 Å. At a charge of 0, with one unpaired electron and 86% of the atoms' spin on three O and one Bi, it has 4 O at 2.04 to 2.11 Å, where Si had 4 O at 1.61 Å, and lies 0.3 Å off the site, and 2 O atoms have moved 0.6 to 0.7 Å away from the defect's site. At a charge of −1, it has 4 O at 2.11 to 2.23 Å, where Si had 4 O at 1.61 Å, and lies 0.5 Å off the site, and 3 O atoms have moved 0.7 to 0.9 Å away from the defect's site.", "The defect's own relaxation in HSE06 gained 0.03 eV at +1, 0.02 eV at 0 and 0.03 eV at −1. With self-interaction taken out, the study in r²SCAN traps a hole 3.91 eV from the valence-band top, at a charge of 0. Methods can differ by half an eV or more on such a carrier, even on one structure.", "At a charge of 0 the defect can capture an electron from the conduction-band bottom, which frees 4.40 eV. The atoms then move, by 3.4 amu^½ Å in mass-weighted distance, and give 1.10 eV to phonons, so the emission peaks at 3.30 eV. Of that relaxation, 0.39 eV is the correction for the cell's size, mostly for the ions' polarisation beyond it. The motion and its forces are only those within the cell. By the forces that set off that motion, the phonons' mean energy is 99 meV, and so the Huang–Rhys factor is 11. That makes the band 0.78 eV wide at half its height in the cold, and 0.79 eV at 300 K. The two states' parabolas cross 2.5 eV up, which is the classical barrier to capture without light. Any error in HSE06's gap passes into these energies. Stiff modes rule the phonons' mean energy, and far softer ones the atoms' motion, so that Huang–Rhys factor can't be trusted. In our one test, HSE06 put the emission of C in GaN 0.6 eV too low.", "HSE06 often makes so wide a gap too narrow, by a few tenths of an eV or, in the widest, by over 2 eV, so levels may lie further from one edge or both than is given, and one just inside the true gap may be missed.", "The functionals r²SCAN, HSE06 and DD-RSH-CAM agree that this defect can turn positive (a donor level) or negative (an acceptor level), and that it is stable at a charge of +1, 0 and −1. A level counts here however deep it is, and needn't dope the crystal. Of the levels that can be compared, (+1/0) differs most: HSE06 and DD-RSH-CAM put it 25% and 37% of the way up their gaps, and differ by 12% of the gap. Levels that aren't settled in r²SCAN are left out of this comparison, and the functionals may differ more on those. These results aren't independent: each hybrid starts from r²SCAN's structures and spins and tries no other charge, and r²SCAN takes HSE06's band edges."]}, "run_times": {"this_property": ["Our DFT code, r²SCAN single point (9 atoms, 5×5×5 k-mesh): 3 s on 4 vCPUs (AMD EPYC).", "Our DFT code, HSE06 single point with band energies (9 atoms, 4×4×4 k-mesh, bands at 3 k-points): 11 s on 16 vCPUs (AMD EPYC).", "Our DFT code, r²SCAN single point with band energies (9 atoms, 180 k-points, bands at 4 k-points): 4 s on 4 vCPUs (AMD EPYC).", "Our DFT code, r²SCAN DFPT Γ-point phonons, permittivity and Born charges with their ground state (9 atoms, 5×5×5 k-mesh, further k-points of its own for the field's response): 11 s on 16 vCPUs (AMD EPYC).", "pydefect, finite-size charge corrections, 23 runs: 2 to 3 s each on 4 vCPUs (AMD EPYC), summing to 56 s.", "Its runs, timed or not, include those on the perfect crystal, and the semilocal search for the defect's structures."]}}